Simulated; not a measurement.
{"formula": "CsNa(SH)2", "space_group": "I4/m", "property": "band gap", "method": {"name": "HSE06, without phonons or spin–orbit coupling, but for the values that name the coupling", "program": "dft", "known_error": "In our tests on crystals other than halides to which it gave 4 to 6 eV, HSE06 missed 14 measured band gaps by 0.4 eV on average, nearly always too narrow, and 28 edges of absorption by as much, either way."}, "notes": ["Coordinates of k are in the reciprocal axes of the conventional cell."], "values": {"band_gap_eV": 4.4, "gap_type": "indirect", "valence_top_at": "zone-boundary point k = (0, 0, 1)", "conduction_bottom_at": "Γ", "least_direct_gap_eV": 4.52, "least_direct_gap_at": "Γ", "band_gap_with_spin_orbit_eV": 4.4}, "structure": {"cell": {"a": 8.157, "c": 8.448}, "sites": [["Cs", "4e", 0, 0, 0.2404], ["Na", "4d", 0, 0.5, 0.25], ["H", "8h", 0.2614, 0.2986, 0], ["S", "8h", 0.1576, 0.6526, 0]], "relaxed_in": "r²SCAN", "starting_structure": "a calculated one, made by putting other elements into a structure from the Materials Project or the Crystallography Open Database and relaxing it with the learned potential PET-OMat"}, "ground_state": {"method": "r²SCAN", "program": "dft", "energy_above_hull_meV_per_atom": 13, "band_gap_eV": 3.85, "magnetic_order": "none"}, "notes_on_the_results": {"notes": ["Spin–orbit coupling doesn't change the gap in r²SCAN on this structure, and so is taken not to change HSE06's."]}, "run_times": {"this_property": ["HSE06 single point with band energies (12 atoms, 3×3×3 k-mesh, bands at 4 k-points): 22 s on 16 vCPUs (Intel Xeon).", "r²SCAN+SOC single point with band energies (12 atoms, 32 k-points, with a search for the band edges over many further k-points): 8 s on 16 vCPUs (Intel Xeon).", "Together these used 8.0 vCPU-minutes.", "Of these, the runs added for a study of the band edges with spin–orbit coupling (methods run: r²SCAN+SOC) used 2.1 vCPU-minutes.", "A calculation may also rest on runs that weren't added for it."]}}